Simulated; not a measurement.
{"formula": "Ba2HgBiP", "space_group": "P2_1/m", "property": "electric field gradients and quadrupole couplings", "method": {"name": "r²SCAN+rVV10", "program": "dft", "known_error": "These runs use's own PAW data, which differ from the ground state's."}, "notes": ["Spin–orbit coupling is left out, which can move the gradients at and beside Hg and Bi. In our tests it moved some heavy elements' by next to nothing, and Bi's in Bi₂Se₃ by over half.", "We haven't compared a gradient at Hg with measurement, so the known error doesn't cover it.", "The remaining notes are on the crystal's structure and ground state.", "The ground state's two gaps alone don't show whether spin–orbit coupling has inverted the bands.", "Without spin–orbit coupling, the gap in r²SCAN+rVV10 of a compound of Pb, Bi or Po can be far wider than the real one, as it is in PbTe and Bi₂Te₃."], "structure": {"cell": {"a": 7.994, "b": 4.773, "c": 9.859, "beta": 106.17}, "sites": [["Ba", "2e", 0.1948, 0.25, 0.3942], ["Ba", "2e", 0.2301, 0.25, 0.9747], ["Hg", "2e", 0.5205, 0.25, 0.7381], ["Bi", "2e", 0.6972, 0.25, 0.3018], ["P", "2e", 0.8417, 0.25, 0.825]], "relaxed_in": "r²SCAN+rVV10", "starting_structure": "a calculated one from the Alexandria database"}, "values": {"sites": {"Ba1": {"Vzz_1e21_V_per_m2": 12.4, "asymmetry": 0.19, "isotope": "137Ba", "quadrupole_coupling_size_MHz": 70.6, "highest_NQR_line_MHz": 35.5}, "Ba2": {"Vzz_1e21_V_per_m2": 4.95, "asymmetry": 0.24, "isotope": "137Ba", "quadrupole_coupling_size_MHz": 28.2, "highest_NQR_line_MHz": 14.3}, "Hg": {"Vzz_1e21_V_per_m2": 53.0, "asymmetry": 0.56, "isotope": "201Hg", "quadrupole_coupling_size_MHz": 496, "highest_NQR_line_MHz": 260}, "Bi": {"Vzz_1e21_V_per_m2": -46.0, "asymmetry": 0.61, "Vzz_axis": "at 87° to its shortest bond (to Hg)", "isotope": "209Bi", "quadrupole_coupling_size_MHz": 469, "highest_NQR_line_MHz": 75.8}, "P": {"Vzz_1e21_V_per_m2": 7.46, "asymmetry": 0.35}}}, "ground_state": {"method": "r²SCAN+rVV10", "program": "dft", "energy_above_hull_meV_per_atom": 6, "magnetic_order": "none"}, "notes_on_the_results": {"notes": ["The gradients are for atoms at rest. Vzz is the tensor's principal value of largest size. A coupling is the size of eQVzz/h, for the isotope's tabulated quadrupole moment Q (Stone, IAEA, INDC(NDS)-0833, 2021, and for Bi arXiv:2503.19488). A site's number counts its element's sites in the structure's order.", "By Löwdin's projections in the DFT code, Bi's p orbital along the axis of Vzz holds 1.45 electrons, and the two across it 1.29 each on average. These counts move charge from anions to cations, so they compare only between sites with like neighbours, and to about 0.03 electron. In our tests an imbalance of under 0.2 electron followed the gradient poorly."]}, "run_times": {"this_property": ["r²SCAN+rVV10 single point with electric field gradients (10 atoms, 120 k-points): 28 s on 4 vCPUs (Intel Xeon).", "r²SCAN+rVV10 single point (10 atoms, 120 k-points): 7 s on 16 vCPUs (AMD EPYC).", "Together these used 3.7 vCPU-minutes."]}}